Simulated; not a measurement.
{"material": "V2IrB2", "space_group": "Pnnm (58)", "method": "Plane-wave PAW DFT in our DFT code, on a perfect, fully ordered crystal, which may really be disordered, or stable only at another pressure or temperature. The main method, r²SCAN, relaxed it at 0 K within its space group, and searched its primitive cell for a lower electronic or magnetic state. Its Fermi surface is in r²SCAN, PBEsol, LAK (the meta-GGA of Lebeda, Aschebrock and Kümmel), HSE06 and r²SCAN with spin–orbit coupling, all from that structure and any moments, with no further search. Spin–orbit coupling is left out unless it's named. The interpolated bands were cut into sheets at a row of energies, for a thermal mean at 295 K, and Chambers's formula was summed over the electrons' semiclassical orbits on them, without magnetic breakdown. Except in any section on phonons, the scattering isn't calculated. Every state is assumed to have either the same mean free path λ or the same relaxation time, whose size then cancels from the weak-field Hall coefficient. In r²SCAN, PBEsol, LAK and r²SCAN with spin–orbit coupling the sheets are the program's coarser ones, since the run with the usual ones failed. The Hall tensors for assumed scattering in r²SCAN, PBEsol, LAK and r²SCAN with spin–orbit coupling, at 295 K, and any bands' parts of them, come instead from further runs, in which our own code summed the weak-field limit of Chambers's formula over the sheets' triangles, with no orbits. Those sheets were cut at the usual accuracy, though in LAK and r²SCAN with spin–orbit coupling without the program's optional refinement.", "definitions": "The Hall tensor R is that of E = (R B) × J, and is negative for electrons. Its mean is a third of its trace. The Hall density is 1/|eR|, from that mean, and counts the carriers only for a single round pocket. ρλ is the resistivity times an equal path, and its mean is that of the mean conductivity. The Hall mobility is the size of the mean R over the mean resistivity, so in an anisotropic metal it mixes directions. It's left out where the anisotropy is extreme, or puts it above the mobility for every choice of axes. The ballistic conductance is per area of the named plane. x lies along a, y in the plane of a and b, and z at right angles to both.", "tests": "Our tests, as shares of a Hall tensor's largest component (or of 0.5e-10 m³/C, if that is more), for assumed scattering: in the main method, finer meshes and sheets moved about 4,000 metals' tensors at 0 K by a median 0.3%, about one in 100 by over 10%, and the worst by 56%. Our own sum over the triangles stands in for the orbits where the usual sheets failed, where ρλ differs over tenfold between directions, or where the tensors at 0 and 295 K lie very far apart. In PBEsol, VASP with BoltzTraP2 repeated 131 cells of up to 8 atoms within a median 2.5% for equal paths and 5% for equal times, though a tenth were over about 20% off, and the worst 73%. The finer settings moved the mean transverse magnetoresistance at 100 T nm by a median 0.3% of itself and up to 20%, where it's over 0.001%. HSE06's k-mesh is twice as coarse as the others', and neither it nor the phonons' meshes were tested.", "lab_check": "Our Hall coefficients missed their lab check, which was fixed beforehand for equal paths. In 15 nonmagnetic compounds at room temperature, two of them silicides and none an aluminide, the main method's differed from the measured ones by a median 59%, with one sign wrong, and 5 of 14 elements' signs were wrong too. For equal times the compounds' differed by 57%, with no sign wrong. With the phonons' own scattering they differed by 39%, with no sign wrong, in the 14 that gave a value. Most of the measurements are of films or were read off figures, and three doubtful ones were left out. Other studies of three of our worst misses, which we looked for only afterwards, differ from those used by up to tenfold and lie nearer to ours, so these figures may overstate our errors up to twofold.", "doubts": ["Some of these results are doubtful; see the notes after them."], "with_the_phonons'_scattering": "Its phonons weren't calculated, so its stability is unchecked too.", "Hall_coefficient_at_295_K_for_assumed_scattering_1e-10_m3_C": {"r²SCAN": {"equal_mean_free_paths": {"field along a": -2.58, "field along b": 0.287, "field along c": 0.192, "mean": -0.699}, "equal_relaxation_times": {"field along a": -2.29, "field along b": -0.501, "field along c": -0.93, "mean": -1.24}}, "PBEsol": {"equal_mean_free_paths": {"field along a": -2.49, "field along b": 0.496, "field along c": 0.039, "mean": -0.651}, "equal_relaxation_times": {"field along a": -2.3, "field along b": -0.479, "field along c": -0.798, "mean": -1.19}}, "LAK": {"equal_mean_free_paths": {"field along a": -2.55, "field along b": 0.259, "field along c": 0.059, "mean": -0.743}, "equal_relaxation_times": {"field along a": -2.35, "field along b": -0.397, "field along c": -1.13, "mean": -1.29}}, "HSE06": {"equal_mean_free_paths": {"field along a": -1.98, "field along b": -0.511, "field along c": -0.006, "mean": -0.833}, "equal_relaxation_times": {"field along a": -1.57, "field along b": -0.156, "field along c": -0.534, "mean": -0.752}}, "r²SCAN with spin–orbit coupling": {"equal_mean_free_paths": {"field along a": -1.75, "field along b": 0.209, "field along c": 0.889, "mean": -0.216}, "equal_relaxation_times": {"field along a": -1.46, "field along b": 0.346, "field along c": -0.627, "mean": -0.582}}}, "its_mean_for_equal_paths": {"sign": "All 5 methods with a value have it negative, though they share that assumption.", "range_across_methods_1e-10_m3_C": 0.617, "as_percent_of_their_mean_size": 98.0}, "from_that_mean": {"r²SCAN": {"sign": "as of electrons", "Hall_density_1e22_per_cm3": 8.93, "Hall_density_per_atom": 0.903, "Hall_mobility_for_each_nm_of_path_cm2_V_s": 0.518}, "PBEsol": {"sign": "as of electrons", "Hall_density_1e22_per_cm3": 9.59, "Hall_density_per_atom": 0.97, "Hall_mobility_for_each_nm_of_path_cm2_V_s": 0.491}, "LAK": {"sign": "as of electrons", "Hall_density_1e22_per_cm3": 8.4, "Hall_density_per_atom": 0.85, "Hall_mobility_for_each_nm_of_path_cm2_V_s": 0.55}, "HSE06": {"sign": "as of electrons", "Hall_density_1e22_per_cm3": 7.49, "Hall_density_per_atom": 0.758, "Hall_mobility_for_each_nm_of_path_cm2_V_s": 0.592}, "r²SCAN with spin–orbit coupling": {"sign": "as of electrons", "Hall_density_1e22_per_cm3": 28.8, "Hall_density_per_atom": 2.92, "Hall_mobility_for_each_nm_of_path_cm2_V_s": 0.143}}, "by_band_in_r²SCAN_for_equal_paths": {"about": "The bands near the Fermi level, upwards in energy, but for those with next to no part. Two that a screw axis sticks together on a face of the zone count as one.", "bands": [{"percent_of_the_conductivity": 0.1, "part_of_the_mean_Hall_coefficient_1e-10_m3_C": 0.035}, {"percent_of_the_conductivity": 43.8, "part_of_the_mean_Hall_coefficient_1e-10_m3_C": 1.79}, {"percent_of_the_conductivity": 56.0, "part_of_the_mean_Hall_coefficient_1e-10_m3_C": -2.51}, {"percent_of_the_conductivity": 0.0, "part_of_the_mean_Hall_coefficient_1e-10_m3_C": -0.022}]}, "magnetoresistance": {"about": "The rise of the resistivity in a field, in % and to no finer than 0.001, for equal paths. It depends only on the field times the path. A mean is over fields and currents along x, y and z. These values have no lab check.", "transverse_mean": {"r²SCAN": {"100 T nm": 1.9, "1000 T nm": 41.0}, "PBEsol": {"100 T nm": 1.9, "1000 T nm": 43.0}, "LAK": {"100 T nm": 1.9, "1000 T nm": 40.0}, "HSE06": {"100 T nm": 1.6, "1000 T nm": 39.0}, "r²SCAN with spin–orbit coupling": {"100 T nm": 2.9, "1000 T nm": 66.0}}, "longitudinal_mean": {"r²SCAN": {"100 T nm": 0.92, "1000 T nm": 17.0}, "PBEsol": {"100 T nm": 0.99, "1000 T nm": 18.0}, "LAK": {"100 T nm": 0.88, "1000 T nm": 17.0}, "HSE06": {"100 T nm": 0.75, "1000 T nm": 15.0}, "r²SCAN with spin–orbit coupling": {"100 T nm": 0.67, "1000 T nm": 13.0}}, "in_r²SCAN_at_100_T_nm": {"field along x": {"current along x": 1.2, "current along y": 2.8, "current along z": 1.8}, "field along y": {"current along x": 2.2, "current along y": 0.9, "current along z": 1.2}, "field along z": {"current along x": 1.4, "current along y": 1.9, "current along z": 0.62}}}, "Fermi_surface": {"r²SCAN": {"rho_lambda_1e-16_ohm_m2": {"along a": 20.2, "along b": 14.2, "along c": 9.78, "mean": 13.5}, "mean_speed_1e5_m_s": 3.27, "ballistic_conductance_1e15_S_m2": {"(001)": 0.671, "(100)": 0.436, "(010)": 0.528, "(110)": 0.458, "(101)": 0.639, "(011)": 0.663, "(111)": 0.634}}, "PBEsol": {"rho_lambda_1e-16_ohm_m2": {"along a": 20.6, "along b": 13.6, "along c": 9.58, "mean": 13.3}, "mean_speed_1e5_m_s": 3.05, "ballistic_conductance_1e15_S_m2": {"(001)": 0.686, "(100)": 0.433, "(010)": 0.543, "(110)": 0.467, "(101)": 0.652, "(011)": 0.677, "(111)": 0.646}}, "LAK": {"rho_lambda_1e-16_ohm_m2": {"along a": 19.9, "along b": 14.3, "along c": 9.82, "mean": 13.5}, "mean_speed_1e5_m_s": 3.33, "ballistic_conductance_1e15_S_m2": {"(001)": 0.669, "(100)": 0.44, "(010)": 0.527, "(110)": 0.459, "(101)": 0.637, "(011)": 0.661, "(111)": 0.633}}, "HSE06": {"rho_lambda_1e-16_ohm_m2": {"along a": 19.1, "along b": 14.9, "along c": 10.7, "mean": 14.1}, "mean_speed_1e5_m_s": 4.21, "ballistic_conductance_1e15_S_m2": {"(001)": 0.621, "(100)": 0.441, "(010)": 0.504, "(110)": 0.457, "(101)": 0.594, "(011)": 0.617, "(111)": 0.595}}, "r²SCAN with spin–orbit coupling": {"rho_lambda_1e-16_ohm_m2": {"along a": 23.4, "along b": 17.6, "along c": 10.1, "mean": 15.1}, "mean_speed_1e5_m_s": 2.97, "ballistic_conductance_1e15_S_m2": {"(001)": 0.633, "(100)": 0.375, "(010)": 0.438, "(110)": 0.392, "(101)": 0.6, "(011)": 0.621, "(111)": 0.592}}}, "at_0_K": {"Hall_coefficient_1e-10_m3_C": {"r²SCAN": {"equal_mean_free_paths": {"field along a": -3.27, "field along b": 0.433, "field along c": -0.784, "mean": -1.21}, "equal_relaxation_times": {"field along a": -2.6, "field along b": -0.592, "field along c": -1.09, "mean": -1.43}}}, "largest_change_of_a_component_with_finer_meshes_and_sheets_in_r²SCAN": {"equal_mean_free_paths": {"1e-10_m3_C": 0.004, "percent_of_the_largest_component": 0.1}, "equal_relaxation_times": {"1e-10_m3_C": 0.006, "percent_of_the_largest_component": 0.2}}}, "copper_calculated_likewise": {"Hall_coefficient_at_295_K_1e-10_m3_C": {"with_the_phonons'_scattering": {"r²SCAN": -0.399, "PBEsol": -0.389, "RPBE": -0.477}, "equal_mean_free_paths": {"r²SCAN": -0.357, "PBEsol": -0.358, "LAK": -0.35, "HSE06": -0.375}, "equal_relaxation_times": {"r²SCAN": -0.452, "PBEsol": -0.453, "LAK": -0.444, "HSE06": -0.472}}, "transverse_magnetoresistance_at_100_T_nm_percent": {"r²SCAN": 0.027, "PBEsol": 0.027, "LAK": 0.027, "HSE06": 0.028}}, "structure_in_r²SCAN": {"conventional_cell": {"lengths_A": [7.1338, 9.2262, 3.0742], "angles_deg": [90.0, 90.0, 90.0]}, "primitive_vectors_A": [[7.1338, 0.0, 0.0], [0.0, 9.2262, 0.0], [0.0, 0.0, 3.0742]], "fractional_sites": [["V", 0.0736, 0.1398, 0.0], ["V", 0.9264, 0.8602, 0.0], ["V", 0.4264, 0.6398, 0.5], ["V", 0.5736, 0.3602, 0.5], ["V", 0.3153, 0.8678, 0.0], ["V", 0.6847, 0.1322, 0.0], ["V", 0.1847, 0.3678, 0.5], ["V", 0.8153, 0.6322, 0.5], ["Ir", 0.1274, 0.6043, 0.0], ["Ir", 0.8726, 0.3957, 0.0], ["Ir", 0.3726, 0.1043, 0.5], ["Ir", 0.6274, 0.8957, 0.5], ["B", 0.3754, 0.2679, 0.0], ["B", 0.6246, 0.7321, 0.0], ["B", 0.1246, 0.7679, 0.5], ["B", 0.8754, 0.2321, 0.5], ["B", 0.3854, 0.4604, 0.0], ["B", 0.6146, 0.5396, 0.0], ["B", 0.1146, 0.9604, 0.5], ["B", 0.8854, 0.0396, 0.5]]}, "notes_on_the_results": {"doubts": ["In HSE06 the program warned of a possible lower state, with a gap or unpaired spins, though true metals can get that warning too. None was searched for.", "For a field along at least one axis, the Hall coefficient's sign depends on the scattering.", "In r²SCAN its bands' parts of the mean Hall coefficient for equal paths nearly cancel, so unequal scattering could change even its sign.", "In r²SCAN its ρλ differs 2.1-fold between directions, so a polycrystal's Hall coefficient can lie far from this mean."]}, "run_times": ["r²SCAN relaxation of the crystal, with a search for lower electronic states, in our DFT code (20 atoms): 530 s on 32 vCPUs (Intel Xeon).", "r²SCAN Fermi sheets at 295 K, with their orbits in a magnetic field, in our DFT code, in which at least one calculation stopped for want of memory: 545 s on 16 vCPUs (Intel Xeon).", "r²SCAN Fermi sheets at 295 K, with their orbits in a magnetic field, in our DFT code (20 atoms): 94 s on 16 vCPUs (Intel Xeon).", "r²SCAN Fermi sheets at 0 K, with their orbits in a magnetic field, in our DFT code, 2 runs (20 atoms): 83 to 263 s each on 16 vCPUs (Intel Xeon).", "PBEsol Fermi sheets at 295 K, with their orbits in a magnetic field, in our DFT code, in which at least one calculation stopped for want of memory: 597 s on 16 vCPUs (Intel Xeon).", "PBEsol Fermi sheets at 295 K, with their orbits in a magnetic field, in our DFT code (20 atoms): 106 s on 16 vCPUs (AMD EPYC 9755).", "LAK Fermi sheets at 295 K, with their orbits in a magnetic field, in our DFT code, in which at least one calculation stopped for want of memory: 432 s on 16 vCPUs (Intel Xeon).", "LAK Fermi sheets at 295 K, with their orbits in a magnetic field, in our DFT code (20 atoms): 91 s on 16 vCPUs (Intel Xeon).", "HSE06 Fermi sheets at 295 K, with their orbits in a magnetic field, in our DFT code (20 atoms): 1,405 s on 16 vCPUs (Intel Xeon).", "r²SCAN with spin–orbit coupling Fermi sheets at 295 K, with their orbits in a magnetic field, in our DFT code, in which at least one calculation stopped for want of memory: 1,379 s on 16 vCPUs (Intel Xeon).", "r²SCAN with spin–orbit coupling Fermi sheets at 295 K, with their orbits in a magnetic field, in our DFT code (20 atoms): 315 s on 16 vCPUs (Intel Xeon).", "r²SCAN Fermi sheets at 295 K, for the sum over their triangles, in our DFT code (20 atoms): 264 s on 16 vCPUs (AMD EPYC).", "PBEsol Fermi sheets at 295 K, for the sum over their triangles, in our DFT code, 2 runs (20 atoms): 152 to 521 s each on 16 vCPUs (AMD EPYC, Intel Xeon).", "LAK Fermi sheets at 295 K, for the sum over their triangles, in our DFT code (20 atoms): 95 s on 16 vCPUs (Intel Xeon).", "r²SCAN with spin–orbit coupling Fermi sheets at 295 K, for the sum over their triangles, in our DFT code (20 atoms): 210 s on 16 vCPUs (AMD EPYC)."]}